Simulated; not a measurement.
{"formula": "Zr2Te4O11Cl2", "space_group": "P-1", "property": "relaxed structure and formation energy", "method": {"name": "r²SCAN+rVV10", "program": "our DFT code", "known_error": "On layered crystals in our tests, it missed measured formation enthalpies by 0.08 eV per atom and volumes by 1.9% on average. Its competing phases and elements may have used any of our builds. Put on one zero, their energies agreed within 0.13 meV per atom in nine of ten, but about one magnetic run in fifty ended in another state."}, "notes": ["A learned potential took the relaxation's first steps, and DFT finished it. No distortion of lower symmetry was looked for, except any that an order of spins or orbitals brings, so the crystal may be unstable against one.", "The values with spin–orbit coupling rest on a further run, with no atom moved. All the others leave it out. In our tests on six compounds, our DFT code and VASP differed by 0.01 eV per atom on average in the coupling's effect on the formation energy.", "The hull is built from a list of measured and predicted phases of these elements, in the same method. Most of those were relaxed by a learned potential and then loosely by DFT, which in a few left the potential's cell as it was.", "In our tests the cohesive energies of 22 transition metals missed by 0.4 eV per atom on average, and a compound carries its elements' errors in proportion.", "A label such as Zr1 counts that element's sites, in the structure's order.", "Our list of phases has no other structure of this formula, so none was compared.", "The gap in r²SCAN+rVV10 is typically 20 to 30% too narrow, by our tests."], "structure": {"cell": {"a": 7.81, "b": 9.304, "c": 10.255, "alpha": 110.14, "beta": 107.62, "gamma": 98.93}, "sites": [["Zr", "2i", 0.1136, 0.3889, 0.3808], ["Zr", "2i", 0.3753, 0.1099, 0.1091], ["Te", "2i", 0.0148, 0.2705, 1.0014], ["Te", "2i", 0.2194, 0.0282, 0.7363], ["Te", "2i", 0.2554, 0.5006, 0.7919], ["Te", "2i", 0.483, 0.771, 0.4692], ["Cl", "2i", 0.1031, 0.8816, 0.3716], ["Cl", "2i", 0.3672, 0.6078, 0.1083], ["O", "2i", 0.0704, 0.8272, 0.6773], ["O", "2i", 0.0691, 0.6055, 0.8316], ["O", "2i", 0.1089, 0.4905, 0.6], ["O", "2i", 0.1765, 0.1381, 0.9173], ["O", "2i", 0.1728, 0.9114, 0.0553], ["O", "2i", 0.1836, 0.2597, 0.1773], ["O", "2i", 0.2917, 0.5907, 0.4141], ["O", "2i", 0.3242, 0.3256, 0.5122], ["O", "2i", 0.415, 0.0116, 0.8923], ["O", "2i", 0.4419, 0.6762, 0.837], ["O", "2i", 0.4889, 0.1333, 0.3302]], "relaxed_in": "r²SCAN+rVV10", "before_relaxation": {"source": "a measured one from the Crystallography Open Database", "space_group": "P-1", "cell": {"a": 7.799, "b": 9.417, "c": 10.326, "alpha": 111.03, "beta": 107.96, "gamma": 98.48}, "sites": [["Zr", "2i", 0.1159, 0.3865, 0.3805], ["Zr", "2i", 0.3755, 0.1128, 0.1115], ["Te", "2i", 0.0078, 0.2651, 0.9982], ["Te", "2i", 0.2181, 0.022, 0.7361], ["Te", "2i", 0.2587, 0.5045, 0.7899], ["Te", "2i", 0.4798, 0.7642, 0.4706], ["Cl", "2i", 0.1066, 0.8797, 0.3716], ["Cl", "2i", 0.3681, 0.611, 0.1107], ["O", "2i", 0.062, 0.825, 0.6722], ["O", "2i", 0.0726, 0.6111, 0.8315], ["O", "2i", 0.1102, 0.4948, 0.5997], ["O", "2i", 0.1738, 0.1346, 0.918], ["O", "2i", 0.1778, 0.9145, 0.0614], ["O", "2i", 0.181, 0.2583, 0.1763], ["O", "2i", 0.2892, 0.5859, 0.411], ["O", "2i", 0.3286, 0.3314, 0.5145], ["O", "2i", 0.41, 0.007, 0.8925], ["O", "2i", 0.447, 0.6776, 0.84], ["O", "2i", 0.4979, 0.1414, 0.3315]]}}, "values": {"formation_energy_eV_per_atom": -1.963, "energy_above_hull_meV_per_atom": 0, "cohesive_energy_eV_per_atom": 4.91, "band_gap_eV": 3.47, "gap_is_direct": false, "least_direct_gap_eV": 3.56, "density_g_per_cm3": 4.89, "volume_Å3_per_atom": 16.79, "magnetic_order": "none", "formation_energy_with_spin_orbit_eV_per_atom": -1.951, "band_gap_with_spin_orbit_eV": 3.43, "least_direct_gap_with_spin_orbit_eV": 3.52, "dimensions_of_bonding": 2, "is_polar": false, "nearest_neighbours_Å": {"Te–O": 1.83, "Zr–O": 2.01, "Te–Cl": 2.81}, "neighbours": {"Zr1 and Zr2": "7 O at 2.01 to 2.30 Å [distorted ZrO₇ pentagonal bipyramid]", "Te1": "4 O at 1.84 to 2.07 Å", "Te2 and Te3": "3 O at 1.83 to 1.94 Å and 1 Cl at 2.81 to 2.84 Å [distorted TeO₃ trigonal pyramid]", "Te4": "3 O (1 at 1.85, 1 at 1.86 and 1 at 1.87 Å) [TeO₃ trigonal pyramid]", "Cl1 and Cl2": "1 Te at 2.81 to 2.84 Å", "O1, O5, O7, O8, O10 and O11": "1 Te at 1.83 to 1.87 Å and 1 Zr at 2.01 to 2.09 Å (Te–O–Zr 150 to 178°)", "O2 and O4": "2 Te at 1.94 to 2.07 Å and 1 Zr at 2.23 to 2.24 Å", "O3, O6 and O9": "1 Te at 1.91 to 1.93 Å and 2 Zr at 2.13 to 2.30 Å"}, "shortest_distances_of_other_pairs_Å": {"Zr–Zr": 3.7}, "lowest_mixture_of_other_formulas": [{"formula": "Te6O11Cl2", "space_group": "Cmcm", "share_of_atoms": 0.636, "formation_energy_eV_per_atom": -1.106, "structure_is_from": "the Materials Project"}, {"formula": "ZrO2", "space_group": "P2_1/c", "share_of_atoms": 0.316, "formation_energy_eV_per_atom": -3.802, "structure_is_from": "the Materials Project"}, {"formula": "TeCl4", "space_group": "C2/c", "share_of_atoms": 0.048, "formation_energy_eV_per_atom": -0.803, "structure_is_from": "the Materials Project"}], "energy_above_that_mixture_meV_per_atom": -20}, "measured": ["Measured at 100 K: a = 7.799 Å, b = 9.417 Å, c = 10.326 Å, α = 111.03°, β = 107.96° and γ = 98.48° (Lin et al., Inorganic Chemistry, 2012; COD 4330957). The relaxed volume is 0.9% smaller. In the measured cell, the relaxed fractional coordinates put every atom within 0.09 Å of its measured place.", "Measured: volume 16.95 Å³/atom (100 K, diffraction)."], "notes_on_the_results": {"notes": ["Through its 7 O, each Zr shares edges with 1 Zr and 2 Te, and corners with 1 Zr and 4 Te. Through its 4 O, Te1 shares edges with 2 Zr, and corners with 1 Zr and 2 Te (Te–O–Te 144°). Through their 1 Cl and 3 O, Te2 and Te3 each share an edge with 1 Zr, and corners with 2 Zr and 1 Te (Te–O–Te 144°). Through its 3 O, Te4 shares corners with 3 Zr.", "The strongest bonds, judged by their lengths, form layers, and the shortest contact between those is Te–Cl at 3.24 Å.", "The formation energy is relative to ω-Zr (lower in r²SCAN+rVV10 than its usual form), trigonal Te, Cl₂ molecules and O₂ molecules.", "The relaxed crystal is itself among the listed phases, one from the Materials Project, and the Materials Project or the COD lists a sample in its space group.", "No moments survive from a start with parallel spins.", "The band gap is indirect, from the zone-boundary point k = (0.5, 0, −0.5) to a point near k = (0.08, −0.04, 0.43). The least direct gap lies at the zone-boundary point k = (0.5, 0, −0.5). Here k is in the reciprocal axes of the conventional cell."]}, "run_times": {"relaxation_and_ground_state": ["The learned potential PET-MAD, first guess at the structure, which DFT may not use (38 atoms): 24 s on 4 vCPUs (Intel Xeon).", "Our DFT code, r²SCAN+rVV10 single point, 2 runs (38 atoms): 8 s (12 k-points) and 21 s (18 k-points, spin-polarised) on 16 vCPUs (AMD EPYC).", "Our DFT code, r²SCAN+rVV10 relaxation, 2 runs (38 atoms): 37 s (18 k-points, 10 steps) and 39 s (80 k-points, 2 steps) on 16 vCPUs (AMD EPYC).", "Our DFT code, r²SCAN+rVV10 single point with band energies, 3 runs (38 atoms, 18 k-points): from 18 s (bands at 30 k-points) to 32 s (bands at 77 k-points) on 16 vCPUs (AMD EPYC), summing to 74 s.", "Our DFT code, r²SCAN+rVV10+SOC single point with band energies (38 atoms, 12 k-points, bands at 14 k-points): 37 s on 16 vCPUs (AMD EPYC).", "Together these used 59 vCPU-minutes."]}}